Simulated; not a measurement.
{"formula": "Ag2AlBS4", "space_group": "I-4", "property": "point defect", "of": {"defect": "Ag vacancy", "site": ["Ag", "2c", 0, 0.5, 0.25]}, "method": {"name": "DD-RSH-CAM supercell at one k-point, with the atoms held where r²SCAN left them after a search in PBEsol, and corrected for its size", "program": "VASP 6.6.1, with our DFT code for the band gap and the permittivities, and pydefect 0.10.1 for the correction"}, "notes": ["A shallow level's depth isn't the hybrid's own, since the model takes its mass and permittivity from the study in r²SCAN.", "The remaining notes are on the crystal's structure and ground state.", "r²SCAN puts Cu's and Ag's filled d levels too high, so such a compound's gap is typically 0.6 to 1.1 eV too narrow, and can close."], "caution": "Some of these results are doubtful; see the notes after them.", "values": {"host_band_gap_eV": 3.71, "stable_charges": [0, -1], "transition_levels": [{"charges": "0/-1", "above_valence_band_eV": 0.18, "below_conduction_band_eV": 3.53, "kind": "shallow acceptor"}]}, "structure": {"cell": {"a": 5.59, "c": 9.546}, "sites": [["Ag", "2a", 0, 0, 0], ["Ag", "2c", 0, 0.5, 0.25], ["Al", "2b", 0, 0, 0.5], ["B", "2d", 0, 0.5, 0.75], ["S", "8g", 0.1821, 0.2784, 0.6353]], "relaxed_in": "r²SCAN", "starting_structure": "a calculated one from the Alexandria database"}, "ground_state": {"method": "r²SCAN", "program": "our DFT code", "energy_above_hull_meV_per_atom": 28, "magnetic_order": "none"}, "notes_on_the_results": {"notes": ["Charges from +1 to −1 were calculated, in a supercell of 48 atoms whose images lie 10.0 Å apart. There, at one mean-value k-point, away from Γ, VASP relaxed seven defect structures with PBEsol, and then, with r²SCAN, the best at each charge that the defect held. A relaxation stops, often at its first step in the second functional, once it is predicted to gain under 4 meV more in the first or 8 meV in the second, and that gain is counted. One that runs out of steps may have up to 50 meV left. The size correction (after Kumagai and Oba) uses a static permittivity of 8.0 to 8.7 by axis. Of two sites it is on the one that is lowest at a charge of −1, by 0.14 eV in PBEsol. Its other charges were started only there, and on another site its levels may differ.", "VASP then ran DD-RSH-CAM on two of the defect's structures and on the perfect cell, with the atoms held. Those are the states that were stable in r²SCAN or might become so, and the hybrid hasn't tested any other charge. The valence-band top is the perfect cell's highest level, moved by r²SCAN's step from its k-point to the true top, and the gap of 3.7 eV is DD-RSH-CAM's by our DFT code. DD-RSH-CAM's share of exact exchange falls from 100% at short range to 16% at long range, which is the inverse of the crystal's electronic permittivity, and is half way between at 0.4 Å.", "As the Fermi level rises through the gap, the defect's charge goes from 0 to −1. (0/−1) is shallow: no deeper state of its hole was found, and a hydrogen-like model with a calculated band mass of 0.96 free-electron masses binds it by roughly 0.18 eV. No positive state was found to be stable in the gap.", "Counting from the valence-band top, the study from r²SCAN's energies, in HSE06's gap of 3.2 eV, has (0/−1) shallow, about 0.18 eV from the valence-band top by a hydrogen-like model.", "At a charge of −1, its 4 nearest S (at first 2.60 Å away) move about 0.1 Å inwards.", "In DD-RSH-CAM some of the charge is in a band at a charge of 0, so that state is left out.", "These further numbers aren't settled. A state at a charge of 0 isn't counted, since some of the charge is in a band. If it is counted, then by DD-RSH-CAM's own states, at 0 and −1, (0/−1) lies 0.43 eV above the valence-band top. The energy of so spread a hole depends on the cell. At its one k-point, the perfect crystal's highest filled level lies 0.06 eV below the valence-band top, and the hole gains up to 0.31 eV by exchange with itself."], "on_the_method": {"known_error": "This sort of defect wasn't checked systematically, but donors' levels deeper than 0.1 eV were 0.4 eV from measured ones on average, and anion vacancies' 0.2 eV."}}, "run_times": {"this_property": ["Our DFT code, r²SCAN DFPT permittivity and Born charges with their ground state (8 atoms, 5×5×5 k-mesh, further k-points of its own for the field's response): 12 s on 16 vCPUs (AMD EPYC).", "Our DFT code, RPA@r²SCAN dielectric matrix at one q-point with its ground state (8 atoms, 4 k-points, 1,339 empty bands, 150 eV screening cutoff): 14 s on 16 vCPUs (AMD EPYC).", "Our DFT code, DD-RSH-CAM single point (8 atoms, 4×4×4 k-mesh): 20 s on 16 vCPUs (AMD EPYC).", "Our DFT code, DD-RSH-CAM's screened stand-in single point with band energies (8 atoms, 4×4×4 k-mesh, bands at 1 k-point): 25 s on 16 vCPUs (AMD EPYC).", "Our DFT code, r²SCAN single point (8 atoms, 4×4×4 k-mesh): 12 s on 4 vCPUs (AMD EPYC 7R43).", "Our DFT code, HSE06 single point with band energies (8 atoms, 4×4×4 k-mesh, bands at 1 k-point): 19 s on 16 vCPUs (Intel Xeon).", "Our DFT code, r²SCAN single point with band energies (8 atoms, 128 k-points, bands at 4 k-points): 8 s on 4 vCPUs (Intel Xeon Platinum 8488C).", "Our DFT code, r²SCAN DFPT Γ-point phonons, permittivity and Born charges with their ground state (8 atoms, 5×5×5 k-mesh, further k-points of its own for the field's response): 19 s on 16 vCPUs (AMD EPYC).", "pydefect, finite-size charge corrections, 7 runs: 2 to 3 s each on 4 vCPUs (AMD EPYC), summing to 17 s.", "Its runs, timed or not, include those on the perfect crystal, and the semilocal search for the defect's structures."]}}